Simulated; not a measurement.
{"formula": "Ti3Cu4", "space_group": "I4/mmm", "property": "pair of antisites", "of": {"defect": "Cu and Ti on each other's sites", "charge": 0}, "method": {"name": "r²SCAN supercell, relaxed in a fixed cell", "program": "dft", "known_error": "It wasn't checked against measurement; in seven tests a larger cell changed it by up to 0.34 eV, and may change it by more where the two atoms aren't neighbours or leave their sites."}, "notes": ["Two nearby atoms of unlike elements, from among Cu and Ti, were exchanged in an antiferromagnetic supercell of 112 atoms that repeats every 8.8 Å, and all atoms were relaxed in the fixed cell.", "An element's sites are numbered in the order in which the structure lists them.", "The remaining notes are on the crystal's structure and ground state.", "r²SCAN can give a metal moments that are too large, or that the real one lacks, and can choose the wrong order."], "caution": "The crystal's structure or ground state is in some doubt; see the notes after the results.", "structure": {"cell": {"a": 3.113, "c": 19.795}, "sites": [["Ti", "2a", 0, 0, 0], ["Ti", "4e", 0, 0, 0.293], ["Cu", "4e", 0, 0, 0.1342], ["Cu", "4e", 0, 0, 0.4295]], "relaxed_in": "r²SCAN", "starting_structure": "a measured one from the Crystallography Open Database"}, "values": {"energy_to_exchange_two_nearby_atoms_eV": 1.72}, "ground_state": {"method": "r²SCAN", "program": "dft", "energy_above_hull_meV_per_atom": 0, "magnetic_order": "antiferromagnetic", "kind_of_order_is_decided_in_this_method": false}, "notes_on_the_results": {"notes": ["The cheapest pair is Cu2–Ti2 (2.70 Å), whose exchange takes 1.72 eV.", "The mean distance to the atoms that were nearest to each site goes from 2.61 to 2.68 Å with Ti on Cu2's site (4 Ti and 6 Cu, which end at 2.56 to 2.97 Å) and from 2.71 to 2.70 Å with Cu on Ti2's site (5 Ti and 4 Cu).", "The exchanged atoms' moments: Ti +1.1 μB, against +0.0 on its own site. Each is counted in a sphere whose size follows the atom's shortest bond, so part of a change can come from that. It has a net moment of 0.52 μB.", "A learned potential (PET-OMat) gave DFT its first guesses, and found no other low minimum by pushing the atoms around this pair, leaving aside any in which it goes back. Also relaxed: Cu1–Ti1 (2.66 Å), 0.01 eV higher; Cu2–Ti1 (2.61 Å), 0.08 eV higher; Cu1–Ti2 (2.63 Å), 0.15 eV higher.", "The remaining notes are on the crystal's structure and ground state.", "The magnetic order is undecided, since the lowest states are too close to rank with confidence."]}, "run_times": {"this_property": ["Choice of a supercell: 2 s on 16 vCPUs (AMD EPYC).", "The learned potential PET-OMat, relaxations of a supercell with an antisite pair (112 atoms, 4 defect positions): 57 s on 16 vCPUs (AMD EPYC).", "r²SCAN relaxation in a fixed cell, 5 runs (112 atoms, 18 k-points, spin-polarised): from 6.1 min (4 steps) to 14 min (5 steps) on 16 vCPUs (AMD EPYC), summing to 47 min.", "r²SCAN single point, 13 runs (spin-polarised): from 20 s (14 atoms, 800 k-points) to 8.1 min (112 atoms, 18 k-points) on 16 vCPUs (AMD EPYC), summing to 73 min.", "r²SCAN single point (14 atoms, 144 k-points, spin-polarised): 17 s on 4 vCPUs (AMD EPYC).", "r²SCAN single point, 3 runs (112 atoms, 100 k-points, spin-polarised): 8.7 to 24 min each on 32 vCPUs, summing to 41 min.", "Together these used 54 vCPU-hours.", "Its runs, timed or not, include those on the perfect crystal."]}}